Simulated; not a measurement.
{"formula": "La2GeI2", "space_group": "P-3m1", "property": "electric field gradients and quadrupole couplings", "method": {"name": "r²SCAN+rVV10", "program": "dft", "known_error": "In our tests on 74 crystals, 83 quadrupole couplings of various elements lay typically 10% from the measured ones, and within 25% four times in five, though small ones can be far off."}, "notes": ["The gradients are for atoms at rest. Vzz is the tensor's principal value of largest size. A coupling is the size of eQVzz/h, for the isotope's tabulated quadrupole moment Q (Stone, IAEA, INDC(NDS)-0833, 2021).", "Spin–orbit coupling is left out, which can move the gradients at and beside I. In our tests it moved some heavy elements' by next to nothing, and Bi's in Bi₂Se₃ by over half."], "caution": "The crystal's structure or ground state is in some doubt; see the notes after the results.", "structure": {"cell": {"a": 4.471, "c": 10.877}, "sites": [["La", "2d", "1/3", "2/3", 0.1544], ["Ge", "1a", 0, 0, 0], ["I", "2d", "1/3", "2/3", 0.6564]], "relaxed_in": "r²SCAN+rVV10", "starting_structure": "a measured one from the Crystallography Open Database"}, "values": {"sites": {"La": {"Vzz_1e21_V_per_m2": -0.008, "asymmetry": 0.0, "isotope": "139La", "quadrupole_coupling_size_MHz": 0.041, "highest_NQR_line_MHz": 0.009}, "Ge": {"Vzz_1e21_V_per_m2": 0.31, "asymmetry": 0.0, "isotope": "73Ge", "quadrupole_coupling_size_MHz": 1.45, "highest_NQR_line_MHz": 0.241}, "I": {"Vzz_1e21_V_per_m2": 0.151, "asymmetry": 0.0, "Vzz_axis": "along c", "isotope": "127I", "quadrupole_coupling_size_MHz": 2.52, "highest_NQR_line_MHz": 0.755}}}, "ground_state": {"method": "r²SCAN+rVV10", "program": "dft", "energy_above_hull_meV_per_atom": 0, "magnetic_order": "none"}, "notes_on_the_results": {"notes": ["By Löwdin's projections, I's p orbital along the axis of Vzz holds 1.76 electrons, and the two across it 1.76 each on average. These counts move charge from anions to cations, so they compare only between sites with like neighbours, and to about 0.03 electron. In our tests an imbalance of under 0.2 electron followed the gradient poorly.", "The remaining notes are on the crystal's structure and ground state.", "At its size, the gap in r²SCAN+rVV10 is typically 20 to 40% too narrow, by our tests, and can be under half the real one."]}, "run_times": {"this_property": ["r²SCAN+rVV10 single point with electric field gradients (5 atoms, 243 k-points): 16 s on 4 vCPUs (AMD EPYC).", "r²SCAN+rVV10 single point (5 atoms, 243 k-points): 15 s on 4 vCPUs (AMD EPYC).", "Together these used 2.1 vCPU-minutes."]}}